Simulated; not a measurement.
{"formula": "La2Co2Ga2C", "space_group": "C2/m", "property": "plasma frequency and Fermi velocity", "method": {"name": "r²SCAN", "program": "The DFT code and BoltzTraP2 26.3.1", "known_error": "In our tests on 28 metals, its plasma frequencies missed the measured ones by 13% in the median and were mostly too high, most of all in the magnets Fe and FeSn, at 1.7 and 2.6 times the measured."}, "notes": ["BoltzTraP2 interpolated the bands from 1145 irreducible k-points. The sums over the Fermi surface are at 300 K, without spin–orbit coupling, averaged over magnetic domains. The plasma frequency is Drude's, unscreened. All electrons are taken to have one mean free path λ, which isn't calculated. Correlations that make electrons heavier are left out.", "These are the figures of the magnetic order that is given, and can change much with that order.", "The remaining notes are on the crystal's structure and ground state.", "r²SCAN puts the magnetic metals Cr, Fe and Co too low in energy beside many of their compounds, so one that has been made can seem unstable, most of all where that element is among its competing phases.", "r²SCAN can give a metal moments that are too large, or that the real one lacks, and can choose the wrong order."], "caution": "The crystal's structure or ground state is in some doubt; see the notes after the results.", "values": {"plasma_frequency_eV": 2.02, "rms_fermi_velocity_1e5_m_per_s": 2.48, "resistivity_times_mean_free_path_1e-16_ohm_m2": 33.1, "lowest_plasma_frequency_eV": 1.66, "highest_plasma_frequency_eV": 2.31, "resistivity_times_mean_free_path_along_best_axis_1e-16_ohm_m2": 26.7, "resistivity_times_mean_free_path_along_worst_axis_1e-16_ohm_m2": 43.7}, "structure": {"cell": {"a": 11.29, "b": 4.153, "c": 7.258, "beta": 129.5}, "sites": [["La", "4i", 0.4477, 0, 0.7062], ["Co", "4i", 0.1854, 0, 0.0859], ["Ga", "4i", 0.1818, 0, 0.7495], ["C", "2a", 0, 0, 0]], "relaxed_in": "r²SCAN", "starting_structure": "a calculated one from the Alexandria database"}, "ground_state": {"method": "r²SCAN", "program": "dft", "energy_above_hull_meV_per_atom": 14, "magnetic_order": "antiferromagnetic"}, "notes_on_the_results": {"notes": ["The plasma frequency is 2.31 eV at 21° from the normal to the bc plane, 2.03 along b and 1.66 at 21° from c, with a root mean square of 2.02.", "The resistivity times λ is 26.7 × 10⁻¹⁶ Ω m² at 24° from the normal to the bc plane, 33.1 along b and 43.7 at 24° from c, with a harmonic mean of 33.1.", "The remaining notes are on the crystal's structure and ground state.", "In its magnetic order, a distortion strains the crystal by up to 0.8% and shifts atoms by up to 0.03 Å, which is averaged out in the structure that is given."]}, "run_times": {"this_property": ["r²SCAN single point with band energies, 6 runs (14 atoms, 360 k-points, spin-polarised): from 3.5 min (bands at 170 k-points) to 6.6 min (bands at 573 k-points) on 16 vCPUs, summing to 31 min.", "BoltzTraP2, band interpolation and Boltzmann transport, 3 runs (14 atoms, 12 bands): from 4 s (170 irreducible k-points) to 7 s (1,145 irreducible k-points) on 4 vCPUs (Intel Xeon), summing to 16 s.", "Together these used 8.3 vCPU-hours."]}}